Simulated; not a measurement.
{"material": "rutile TiO₂ with 2 Ga for Ti and 1 W for Ti in 16 formula units, in the lowest arrangement found, stress-free", "wanted": "its permittivity, soft modes and gap, as a capacitor's dielectric", "series": ["rutile TiO₂ with 2 Ga for Ti in 16 formula units, made neutral, in the lowest arrangement found, stress-free: what makes it neutral changes", "rutile TiO₂ with n times 2 Ga for Ti and 1 W for Ti, in the lowest arrangement found, stress-free: the share changes", "rutile TiO₂ with 2 M for Ti and 1 W for Ti in 16 formula units, in the lowest arrangement found, stress-free: M changes", "rutile TiO₂ with 2 Ga for Ti and 1 M for Ti in 16 formula units, in the lowest arrangement found, stress-free: M changes"], "method": "Plane-wave PAW DFT in VASP 6.6.1 (a patched build, r10), at 0 K and without spin, in a neutral periodic cell, Ti₁₃Ga₂WO₃₂. It has a cutoff of 600 eV, mostly the GW potentials, a correction for Pulay stress, and 8 k-points, moved a quarter of a step off Γ. The learned potential PET-MAD relaxed all 27 distinct arrangements of the added and missing atoms. It then searched for distortions from 201 shaken starts, and PBEsol relaxed its lowest 5 minima and went on from the lowest. The arrangements had two searches, of which the second and longer favoured symmetric ones, and replaced the first only if PBEsol put it 3 meV per formula unit lower. Each functional relaxed the atoms and the lattice itself, and went on downhill wherever a vibration at Γ was unstable, alone or with a strain, whose stiffness was taken from the learned potential. So only distortions with this cell's period were tried. Force constants are by central differences: along all 141 directions in PBEsol, and along the soft and polar ones (18 in r²SCAN+rVV10 and 20 in the LDA) in the others, with PBEsol's between the rest. Optical permittivities and Born charges are by perturbation theory, which VASP doesn't have for meta-GGAs. So each permittivity that is labelled r²SCAN+rVV10 has that functional's structure and forces, but PBEsol's optical part and Born charges on that structure. For fields of 1 MV/cm, the atoms are relaxed at fixed strain under the field's forces on their zero-field Born charges, with the symmetry that the field leaves. Gaps are on a finer mesh through Γ. A hybrid's is for the r²SCAN+rVV10 structure, as PBEsol's gap there plus the hybrid's change from it on a coarse mesh. The dielectric-dependent hybrid is PBE0 with its share of exact exchange set to 1 over PBEsol's mean optical permittivity there. In r²SCAN+rVV10 the force on an atom of Ga has a numerical ripple as it crosses the real-space grid. That was measured by sliding the whole crystal rigidly, at one k-point, and taken off the force constants, though some of it remains in the structure and in the values in a field. ", "definitions": "Permittivities are relative and at fixed strain, for one domain with classical ions at 0 K, and have no part from moving walls, hopping defects or carriers. a, b and c are the conventional axes of the ideal rutile structure, as this cell deforms them. Where it shears them, values along a, b and c are along the three perpendicular directions that lie nearest to them. A mean is a third of the trace. A numerical range is for every force constant being 0.1 eV/Å² stiffer or softer, and a permittivity is given as over a value where a direction that carries a dipole is too flat to resolve. The permittivity between two fields is the change in electric displacement over the change in field, each applied to the relaxed cell. An axis's soft mode is the lowest transverse vibration that gives at least a tenth of the ions' permittivity along it, or else the one that gives most. Where several give about a tenth, a slight change in the forces can change which that is. A negative frequency is an imaginary one. A polar distortion is one that allows a polarisation which the ions on their ideal sites wouldn't, and may be only a dopant's off-centring. Shifts are from the nearest ideal sites, less the anions' mean shift. Their polarisation has no part from the electrons, and includes that of the atoms that move around a dopant or vacancy, which isn't ferroelectricity. Space groups hold within 0.012 Å, and coordinations are Hoppe's effective ones. A cell's framework is the bonds of the cations on Ti's sites, up to 1.3 times each one's mean length. The cell counts as its phase while it keeps most of the ideal framework's bonds, gains few others, and keeps roughly its shape, so it may be tilted, distorted, or rebuilt around a dopant.", "known_errors": ["Against measurements, where the first method is judged by marks that were set beforehand. In these checks alone, a cell with any polar distortion counts as having a 1/ε of 0, since none of the measured crystals is ferroelectric.", "1/ε of rutile, anatase, SnO₂ and GeO₂ at room temperature, in r²SCAN+rVV10, PBEsol and the LDA: 7 values are off by a mean 27%, 31% and 21%, or with signs −23%, −31% and −19% (mark 20%). That misses.", "1/ε of rutile, titanates and BaZrO₃ under 50 K, in r²SCAN+rVV10, PBEsol and the LDA: 6 values are off by a mean 32%, 49% and 31%, or with signs −27%, −49% and −2.7% (mark 20%). That misses.", "1/ε between undoped oxides or their axes, in r²SCAN+rVV10, PBEsol and the LDA: 20 changes are off by 23%, 24% and 26% of their mean size (mark 50%); the sign is right in 20, 20 and 20 of 20 (mark 80%). That passes. Scored again afterwards, with each polar cell's own permittivity: 20 changes are off by 24%, 26% and 26% of their mean size; the sign is right in 20, 19 and 20 of 20.", "1/ε with doping or alloying, in rutile, perovskites and MgO, where Al in rutile has only a sign, in r²SCAN+rVV10, PBEsol and the LDA: 7 changes are off by 132%, 122% and 136% of their mean size (mark 50%); the sign is right in 8, 5 and 7 of 10 (mark 80%). That misses. Scored again afterwards, with each polar cell's own permittivity: 7 changes are off by 62%, 72% and 63% of their mean size; the sign is right in 8, 6 and 7 of 10.", "SrTiO₃'s permittivity between ±1 MV/cm at room temperature, from a fit that is probably extrapolated, and which of two directions in rutile a field lowers more, in r²SCAN+rVV10, PBEsol and the LDA: 1 value is off by 39%, 54% and 17%, or with signs 39%, 54% and 17% (mark 30%); the sign is right in 1, 1 and 1 of 1 (mark 100%). That misses.", "Undoped oxides' soft modes at room temperature, in r²SCAN+rVV10, PBEsol and the LDA: 11 values are off by a mean 17%, 27% and 15%, or with signs −14%, −27% and −9% (mark 15%). That misses.", "Undoped oxides' lattice constants at room temperature, in r²SCAN+rVV10, PBEsol and the LDA: 12 values are off by a mean 0.2%, 0.3% and 1.2%, or with signs −0.2%, −0.3% and −1.2% (mark 0.5%). That passes.", "Undoped oxides' optical permittivity, which for the first method is PBEsol's on its structure, in r²SCAN+rVV10, PBEsol and the LDA: 7 values are off by a mean 15%, 16% and 15%, or with signs 15%, 16% and 15% (mark 10%). That misses.", "Undoped oxides' gaps, mostly optical ones, in HSE06, the dielectric-dependent hybrid, r²SCAN+rVV10, PBEsol and the LDA: 18 values are off by a mean 8%, 6%, 29%, 42% and 40%, or with signs −2.6%, 3.0%, −29%, −42% and −40% (mark 10%); 11 changes are off by 38%, 20%, 38%, 48% and 43% of their mean size (mark 50%); the sign is right in 10, 11, 10, 9 and 10 of 11 (mark 80%). That passes.", "Undoped rutile TiO₂ is much too soft here. Its permittivity in r²SCAN+rVV10 is about 270 along a and 440 along c, against a measured 90 and 167 at room temperature, and 115 and 251 at 4 K (Samara and Peercy). So it probably turns polar too readily with strain or dopants. In PBEsol even the stress-free crystal distorts, by its vibration at (½, ½, ¼), which the real one doesn't.", "A ferroelectric cell's permittivity is that of one frozen domain. So a dopant or strain that makes it more polar can lower it here, and yet raise it at room temperature, by bringing the Curie point nearer. No such permittivity has a check against measurements.", "A finer k-mesh moved a soft mode's force constant by up to 0.1 eV/Å² in rutile, anatase and SrTiO₃, which is about 3% of a permittivity of 100, and 30% of one of 1,000. Equivalent axes can differ by as much. Four cases were repeated whole on finer meshes, which moved their gaps by under 1%.", "In the first 63 repeats in Quantum ESPRESSO, with other potentials, PBEsol's 1/ε differed by a median 3%. Soft crystals differed more: KTaO₃'s permittivity was about 330 here and 2,500 there, and BaO's 109 and 75.", "A doped cell is one arrangement, and not an average over them. So the arrangement, and the cell's shape, can decide the sign of a change, and of a trend with the share.", "The learned potential slightly favours polar forms. Of the first 135 cells that were searched again from another seed, two ended lower, by 1 and 4 meV per formula unit. "], "doubts": ["Some of these results are doubtful; see the notes after them."], "principal_static_permittivities": {"r²SCAN+rVV10": [215, 241, 249], "LDA": [153, 156, 207]}, "its_share_of_the_ions'_permittivity": {"r²SCAN+rVV10": [0.33, 0.33, 0.38], "LDA": [0.23, 0.23, 0.31]}, "gap_eV": {"r²SCAN+rVV10": 2.27, "LDA": 1.87, "HSE06": 3.44, "dielectric-dependent hybrid": 3.14}, "dielectric-dependent_hybrid's_share_of_exact_exchange": 0.138, "space_group": {"r²SCAN+rVV10": "Fmm2, whose arrangement is itself polar", "PBEsol": "Fmm2, whose arrangement is itself polar", "LDA": "Fmm2, whose arrangement is itself polar"}, "a_b_c_A": {"r²SCAN+rVV10": [4.589, 4.589, 2.953], "LDA": [4.559, 4.559, 2.923]}, "angles_deg": {"r²SCAN+rVV10": [90.0, 90.0, 90.3], "LDA": [90.0, 90.0, 90.3]}, "volume_per_formula_unit_A3": {"r²SCAN+rVV10": 31.1, "LDA": 30.37}, "polarisation_of_the_ions'_shifts_by_formal_charges_uC_per_cm2": {"r²SCAN+rVV10": 2.8, "LDA": 2.3}, "what_explains_them_in_r²SCAN+rVV10": {"by_element": {"Ti": {"shortest_bond_A": 1.814, "coordination": 5.9, "largest_shift_A": 0.17}, "Ga": {"shortest_bond_A": 1.943, "coordination": 6.0, "largest_shift_A": 0.02}, "W": {"shortest_bond_A": 1.873, "coordination": 5.9, "largest_shift_A": 0.05}, "O": {"largest_shift_A": 0.07}}, "framework's_bonds": {"ideal": 96, "lost": 0, "new": 0}, "valence_edge": {"elements'_shares": {"O": 0.98}}, "conduction_edge": {"elements'_shares": {"Ti": 0.94, "O": 0.05}}}, "changes": {"from": "rutile TiO₂, stress-free", "the gap, in eV": {"r²SCAN+rVV10": 0.06, "LDA": 0.03, "HSE06": 0.04, "dielectric-dependent hybrid": 0.14, "methods_agree_on_the_sign": "yes"}}, "r²SCAN+rVV10_structure": {"cell_A": [[4.576, 4.576, 5.906], [4.576, 4.576, -5.906], [-4.602, 4.602, -5.906]], "fractional_positions": {"Ti": "0.1274 0.3726 0.0047; 0.9998 0.0002 0.0000; 0.3621 0.1379 0.9742; 0.1314 0.8771 0.5000; 0.3657 0.6182 0.5000; 0.6229 0.3686 0.5000; 0.4920 0.0080 0.5000; 0.8818 0.1343 0.5000; 0.2496 0.7504 0.0000; 0.6228 0.8772 0.9953; 0.4998 0.5002 0.0000; 0.8879 0.6121 0.0258; 0.7496 0.2504 0.0000", "Ga": "0.0003 0.4997 0.5000; 0.2490 0.2510 0.5000", "W": "0.7464 0.7536 0.5000", "O": "0.0975 0.0965 0.5000; 0.2224 0.2776 0.6955; 0.4759 0.0241 0.6969; 0.0269 0.4731 0.3045; 0.0998 0.5958 0.0030; 0.2790 0.2210 0.3031; 0.1515 0.1531 0.9984; 0.3469 0.3485 0.9984; 0.5969 0.0988 0.9970; 0.0268 0.9719 0.8042; 0.2772 0.7227 0.8039; 0.1519 0.6535 0.5000; 0.3496 0.8468 0.5000; 0.5281 0.4732 0.8042; 0.2239 0.7774 0.1958; 0.4035 0.4025 0.5000; 0.6005 0.5997 0.5000; 0.7773 0.2228 0.8039; 0.4733 0.5267 0.1961; 0.6532 0.1504 0.5000; 0.8465 0.3481 0.5000; 0.7226 0.2761 0.1958; 0.9733 0.0267 0.1961; 0.7275 0.7725 0.6951; 0.9675 0.5325 0.6954; 0.5323 0.9677 0.3049; 0.4012 0.9031 0.9970; 0.7721 0.7279 0.3046; 0.6531 0.6514 0.0016; 0.8486 0.8469 0.0016; 0.9042 0.4002 0.0030; 0.9003 0.8995 0.5000"}}, "notes_on_the_results": {"doubts": ["In PBEsol a vibration that carries a dipole is so soft that the static permittivity along b (the most polarisable axis in PBEsol) is uncertain by more than 20%.", "The functionals differ more than twofold on the static permittivity along b (the most polarisable axis in PBEsol).", "In r²SCAN+rVV10 and PBEsol the cell is polar, so its permittivity may be a frozen ferroelectric's, and far from that at room temperature."]}, "run_times": ["a search with the learned potential PET-MAD, 3 runs (48 atoms): 240 to 332 s each on 16 vCPUs (AMD EPYC).", "a search with the learned potential PET-MAD, 3 runs (48 atoms): 366 to 521 s each on 32 vCPUs (AMD EPYC, Intel Xeon).", "PBEsol relaxation in VASP, 18 runs (48 atoms): 123 to 1,187 s each on 32 vCPUs (AMD EPYC, Intel Xeon).", "PBEsol forces on displaced atoms in VASP, 10 runs (48 atoms): 1,083 to 2,419 s each on 32 vCPUs (AMD EPYC, Intel Xeon).", "r²SCAN+rVV10 relaxation in VASP, 4 runs (48 atoms): 847 to 2,512 s each on 32 vCPUs (AMD EPYC).", "PBEsol permittivity and Born charges by perturbation theory in VASP, 3 runs (48 atoms): 1,710 to 3,403 s each on 32 vCPUs (AMD EPYC, Intel Xeon).", "r²SCAN+rVV10 forces on displaced atoms in VASP, 8 runs (48 atoms): 908 to 2,310 s each on 32 vCPUs (AMD EPYC, Intel Xeon).", "r²SCAN+rVV10 forces on a crystal that slides across the grid in VASP, 2 runs (48 atoms): 2,565 to 3,640 s each on 16 vCPUs (AMD EPYC).", "r²SCAN+rVV10 relaxation under constant forces in VASP, 3 runs (48 atoms): 1,539 to 3,804 s each on 32 vCPUs (AMD EPYC).", "r²SCAN+rVV10 levels on a fine mesh in VASP (48 atoms): 2,063 s on 32 vCPUs (AMD EPYC).", "PBEsol relaxation under constant forces in VASP, 2 runs (48 atoms): 613 to 1,308 s each on 32 vCPUs (AMD EPYC).", "PBEsol levels on a fine mesh in VASP, 4 runs (48 atoms): 541 to 1,060 s each on 32 vCPUs (AMD EPYC, Intel Xeon).", "LDA relaxation in VASP, 4 runs (48 atoms): 159 to 1,285 s each on 32 vCPUs (AMD EPYC, Intel Xeon).", "LDA forces on displaced atoms in VASP, 5 runs (48 atoms): 302 to 1,099 s each on 32 vCPUs (AMD EPYC).", "LDA permittivity and Born charges by perturbation theory in VASP (48 atoms): 2,332 s on 32 vCPUs (AMD EPYC).", "LDA relaxation under constant forces in VASP (48 atoms): 858 s on 32 vCPUs (AMD EPYC).", "LDA levels on a fine mesh in VASP (48 atoms): 880 s on 32 vCPUs (AMD EPYC).", "HSE06 single point in VASP, 3 runs (48 atoms): 1,912 to 3,354 s each on 32 vCPUs (AMD EPYC).", "dielectric-dependent hybrid single point in VASP (48 atoms): 1,171 s on 32 vCPUs (AMD EPYC)."]}